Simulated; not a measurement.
{"formula": "Li2BaBe4O6", "space_group": "P4/ncc", "property": "effective masses", "method": {"name": "r²SCAN without spin–orbit coupling or phonons, as the bare bands' conductivity masses, averaged over each edge's carriers at 300 K", "program": "The DFT code and BoltzTraP2 26.3.1", "known_error": "We have no test on bands as narrow as its holes', whose masses depend strongly on the functional, and whose real carriers often hop as small polarons, while in our tests the electrons' masses of 12 semiconductors were 8% off HSE06's."}, "notes": ["A carrier's mass is the harmonic mean over directions.", "The distance to the next band is the least at one k-point, among the states within 0.1 eV of the edge.", "Coordinates of k are in the reciprocal axes of the conventional cell.", "The remaining notes are on the crystal's structure and ground state.", "The gap in r²SCAN is typically 20 to 30% too narrow, by our tests."], "values": {"electron_mass_mₑ": 1.6, "electron_masses_by_direction_mₑ": {"in the ab plane": 1.2, "along c": 4.1}, "electron_density_of_states_mass_mₑ": 2.6, "effective_density_of_conduction_states_at_300_K_per_cm3": 1e+20, "conduction_bottom_at": "Z", "distance_to_the_next_conduction_band_eV": 0.0, "hole_mass_mₑ": 3.3, "hole_masses_by_direction_mₑ": {"in the ab plane": 5.3, "along c": 1.9}, "hole_density_of_states_mass_mₑ": 7.6, "effective_density_of_valence_states_at_300_K_per_cm3": 5.3e+20, "valence_top_at": "near k = (0.5, 0.5, 0.33)", "distance_to_the_next_valence_band_eV": 0.0}, "structure": {"origin_choice": 2, "cell": {"a": 7.265, "c": 8.869}, "sites": [["Li", "8f", 0.1351, 0.8649, 0.25], ["Ba", "4c", 0.25, 0.25, 0.1739], ["Be", "16g", 0.0336, 0.6205, 0.0773], ["O", "8f", 0.5972, 0.4028, 0.25], ["O", "16g", 0.0057, 0.6595, 0.546]], "relaxed_in": "r²SCAN", "starting_structure": "a calculated one from the Open Quantum Materials Database"}, "ground_state": {"method": "r²SCAN", "program": "dft", "energy_above_hull_meV_per_atom": 0, "magnetic_order": "none"}, "notes_on_the_results": {"notes": ["Two bands meet at the conduction bottom, to within 5 meV.", "Two bands meet at the valence top, to within 5 meV."]}, "run_times": {"this_property": ["r²SCAN single point with band energies, 6 runs (52 atoms, 36 k-points): from 21 s (bands at 20 k-points) to 58 s (bands at 320 k-points) on 16 vCPUs, summing to 3.9 min.", "r²SCAN single point with band energies (52 atoms, 36 k-points, bands at 2 k-points): 20 s on 4 vCPUs (Intel Xeon).", "BoltzTraP2, band interpolation and Boltzmann transport (52 atoms, 18 bands, 399 irreducible k-points): 9 s on 4 vCPUs (AMD EPYC).", "Together these used 65 vCPU-minutes."]}}